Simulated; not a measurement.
{"formula": "GeO2", "space_group": "P4_2/mnm", "property": "point defect", "of": {"defect": "Sb on Ge's site"}, "method": {"name": "HSE06 supercell at one k-point, with the atoms held where r²SCAN left them after a search in PBEsol, and corrected for its size", "program": "VASP 6.6.1, with our DFT code for the band gap and the permittivities, and pydefect 0.10.1 for the correction", "known_error": "Twenty donors' levels were 0.13 eV from measured ones on average, but the eight deeper than 0.1 eV were 0.3 off and the worst 1.2."}, "notes": ["Charges from +1 to −1 were calculated, in a supercell of 96 atoms whose images lie 10.5 Å apart. There, at one mean-value k-point, away from Γ, VASP relaxed eight defect structures with PBEsol, and then, with r²SCAN, the best at each charge that the defect held. A relaxation stops, often at its first step in the second functional, once it is predicted to gain under 4 meV more in the first or 8 meV in the second, and that gain is counted. One that runs out of steps may have up to 50 meV left. The size correction (after Kumagai and Oba) uses a static permittivity of 10.4 to 14.1 by axis.", "Only the nearest neighbours are listed, so longer bonds may be left out.", "The remaining notes are on the crystal's structure and ground state.", "The gap in r²SCAN is typically 20 to 30% too narrow, by our tests."], "caution": "Some of these results are doubtful; see the notes after them.", "structure": {"cell": {"a": 4.411, "c": 2.87}, "sites": [["Ge", "2a", 0, 0, 0], ["O", "4f", 0.306, 0.306, 0]], "relaxed_in": "r²SCAN", "starting_structure": "a calculated one from the Materials Project"}, "values": {"host_band_gap_eV": 3.73, "stable_charges": [1, 0], "transition_levels": [{"charges": "+1/0", "above_valence_band_eV": 3.71, "below_conduction_band_eV": 0.02, "kind": "shallow donor"}]}, "ground_state": {"method": "r²SCAN", "program": "our DFT code", "energy_above_hull_meV_per_atom": 0, "magnetic_order": "none"}, "notes_on_the_results": {"notes": ["VASP then ran HSE06 on two of the defect's structures and on the perfect cell, with the atoms held. Those are the states that were stable in r²SCAN or might become so, and the hybrid hasn't tested any other charge. The valence-band top is the perfect cell's highest level, moved by r²SCAN's step from its k-point to the true top, and the gap of 3.7 eV is HSE06's by our DFT code.", "As the Fermi level rises through the gap, the defect's charge goes from +1 to 0. (+1/0) is shallow: no deeper state of its electron was found, and a hydrogen-like model with a calculated band mass of 0.27 free-electron masses binds it by roughly 0.022 eV. No negative state was found to be stable in the gap.", "Counting from the valence-band top, the study from r²SCAN's energies, in the same gap, has (+1/0) shallow, about 0.022 eV from the conduction-band bottom by a hydrogen-like model.", "At a charge of +1, it has 6 O at 1.95 Å, where Ge had 6 O at 1.88 to 1.91 Å.", "In HSE06 some of the charge is in a band at a charge of 0, so that state is left out.", "At a charge of −1 the extra electrons spread widely from each of the search's usual starting structures that settled in PBEsol, whose conduction band lies too low. So four distorted starting structures were relaxed again at a k-point where that band lies 0.81 eV higher. None gave a settled structure with those electrons localised in the gap. A DX centre isn't ruled out.", "These further numbers aren't settled. A state at a charge of 0 isn't counted, since some of the charge is in a band. If it is counted, then by HSE06's own states, at +1 and 0, (+1/0) lies 0.66 eV inside the conduction band. The energy of so spread an electron depends on the cell. At its one k-point, the perfect crystal's lowest empty level lies 1.05 eV above the conduction-band bottom, and the electron gains up to 0.15 eV by exchange with itself.", "A shallow level's depth isn't the hybrid's own, since the model takes its mass and permittivity from the study in r²SCAN. HSE06 often makes so wide a gap too narrow, by a few tenths of an eV or, in the widest, by over 2 eV, so levels may lie further from one edge or both than is given, and one just inside the true gap may be missed.", "The remaining notes are on the crystal's structure and ground state.", "The crystal's relaxation began in space group Pnnm with 6 atoms in the primitive cell, and ended within 0.03 Å of the higher symmetry of space group P4_2/mnm."]}, "run_times": {"this_property": ["Our DFT code, r²SCAN single point (6 atoms, 160 k-points): 4 s on 4 vCPUs (AMD EPYC).", "Our DFT code, HSE06 single point (6 atoms, 200 k-points): 8 s on 16 vCPUs (AMD EPYC).", "Our DFT code, r²SCAN single point with band energies (6 atoms, 490 k-points, bands at 4 k-points): 6 s on 4 vCPUs (AMD EPYC).", "Our DFT code, r²SCAN DFPT Γ-point phonons, permittivity and Born charges with their ground state (6 atoms, 250 k-points, further k-points of its own for the field's response): 23 s on 4 vCPUs (AMD EPYC).", "pydefect, finite-size charge corrections, 13 runs: 2 to 3 s each on 4 vCPUs (AMD EPYC), summing to 35 s.", "Its runs, timed or not, include those on the perfect crystal, and the semilocal search for the defect's structures."]}}